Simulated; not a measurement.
{"formula": "CsH2AsO4", "space_group": "Fdd2", "property": "band gap under pressure", "method": {"name": "r²SCAN, from cells of slightly less and more volume with the shape and atoms relaxed, at 0 K", "program": "dft", "known_error": "In our tests of r²SCAN on nine mostly stiff crystals without moments, the gap's dE/d ln V was on average 1.0 eV from the measured one and its dE/dP 7 meV per GPa, though a soft crystal's error per GPa can be many times that."}, "notes": ["The remaining notes are on the crystal's structure and ground state.", "The gap in r²SCAN is typically 20 to 30% too narrow, by our tests."], "values": {"gap_slope_with_pressure_meV_per_GPa": 103, "gap_slope_with_log_volume_eV": -2.41, "least_direct_gap_slope_with_log_volume_eV": -2.41, "hydrostatic_bulk_modulus_GPa": 23.4}, "structure": {"cell": {"a": 11.192, "b": 11.605, "c": 7.887}, "sites": [["Cs", "8a", 0, 0, 0], ["H", "16b", 0.0716, 0.2091, 0.634], ["As", "8a", 0, 0, 0.5195], ["O", "16b", 0.0269, 0.3812, 0.1305], ["O", "16b", 0.1191, 0.0266, 0.3842]], "relaxed_in": "r²SCAN", "starting_structure": "a measured one, of the deuterated compound, from the Crystallography Open Database"}, "ground_state": {"method": "r²SCAN", "program": "dft", "energy_above_hull_meV_per_atom": 0, "band_gap_eV": 4.87, "magnetic_order": "none"}, "notes_on_the_results": {"notes": ["With 2% less and more volume (steps of 0.02 in ln V), and the shape and atoms relaxed, the pressure changes by +0.50 and −0.44 GPa, which is a bulk modulus of 23.4 GPa. Each 1% of volume changes a by 0.37%, b by 0.29% and c by 0.34%.", "The r²SCAN gap changes by +49 meV when squeezed and by −47 meV when stretched, so dE/d ln V is −2.41 eV and dE/dP is 102.9 meV per GPa.", "The gap stays direct, so the least direct gap has nearly the same slope."]}, "run_times": {"this_property": ["r²SCAN relaxation in a fixed cell, 8 runs (16 atoms, 192 k-points): from 12 s (2 steps) to 33 s (6 steps) on 16 vCPUs (AMD EPYC), summing to 2.7 min.", "r²SCAN single point with band energies, 3 runs (16 atoms, 32 k-points, bands at 38 k-points): 14 to 26 s each on 4 vCPUs (AMD EPYC), summing to 66 s.", "Together these used 48 vCPU-minutes."]}}